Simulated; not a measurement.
{"formula": "Gd", "space_group": "P6_3/mmc", "property": "plasma frequency and Fermi velocity", "method": {"name": "r²SCAN", "program": "The DFT code and BoltzTraP2 26.3.1", "known_error": "In our tests on 28 metals, its plasma frequencies missed the measured ones by 13% in the median and were mostly too high, most of all in the magnets Fe and FeSn, at 1.7 and 2.6 times the measured."}, "notes": ["BoltzTraP2 interpolated the bands from 585 irreducible k-points. The sums over the Fermi surface are at 300 K, without spin–orbit coupling. The plasma frequency is Drude's, unscreened. All electrons are taken to have one mean free path λ, which isn't calculated. Correlations that make electrons heavier are left out.", "These are the figures of the magnetic order that is given, and can change much with that order.", "The remaining notes are on the crystal's structure and ground state.", "r²SCAN can choose the wrong magnetic order in a metal."], "structure": {"cell": {"a": 3.639, "c": 5.908}, "sites": [["Gd", "2c", "1/3", "2/3", 0.25]], "relaxed_in": "r²SCAN", "starting_structure": "a measured one from the Crystallography Open Database"}, "values": {"plasma_frequency_eV": 3.04, "rms_fermi_velocity_1e5_m_per_s": 4.71, "resistivity_times_mean_free_path_1e-16_ohm_m2": 25.4, "lowest_plasma_frequency_eV": 2.86, "highest_plasma_frequency_eV": 3.38, "resistivity_times_mean_free_path_along_best_axis_1e-16_ohm_m2": 21.2, "resistivity_times_mean_free_path_along_worst_axis_1e-16_ohm_m2": 28.2, "spin_polarisation_of_current_percent": 29}, "ground_state": {"method": "r²SCAN", "program": "dft", "energy_above_hull_meV_per_atom": 0, "magnetic_order": "ferromagnetic"}, "notes_on_the_results": {"notes": ["The plasma frequency is 2.86 eV in the ab plane and 3.38 along c, with a root mean square of 3.04.", "The resistivity times λ is 28.2 × 10⁻¹⁶ Ω m² in the ab plane and 21.2 along c, with a harmonic mean of 25.4.", "The mean plasma frequency is 2.45 eV for the majority spin and 1.81 eV for the minority spin, which add in squares. In these sums the two spins have 0.33 and 0.21 states per eV and atom, with root-mean-square velocities of 4.86 and 4.45 × 10⁵ m/s. With one relaxation time, the current's spin polarisation is 29%, in favour of the majority spin."]}, "run_times": {"this_property": ["r²SCAN single point with band energies, 5 runs (2 atoms, 3,888 k-points, spin-polarised): from 23 s (bands at 320 k-points) to 25 s (bands at 585 k-points) on 4 vCPUs (AMD EPYC), summing to 2.0 min.", "BoltzTraP2, band interpolation and Boltzmann transport, 3 runs (2 atoms, 8 bands): from 7 s (105 irreducible k-points) to 8 s (585 irreducible k-points) on 4 vCPUs (AMD EPYC), summing to 22 s.", "Together these used 9.5 vCPU-minutes."]}}